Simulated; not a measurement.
{"material": "amorphous SiO₂/largely crystalline HfO₂ with an oxide layer of 75% Th and 25% Sr", "family": "dipole layers between amorphous silica and largely crystalline hafnia", "design": {"dopant": "Sr", "codopant": "Th", "share": 75}, "added_cations_1e14_per_cm2": {"Sr": 1.81, "Th": 5.44}, "method": "Learned potentials made this structure. NEP89 quenched the two films, and PET-MAD relaxed them, and then, with every mass set to 25 u, melted the middle of the stack at 5000 K, held it at 3200 K for 4.5 ps, cooled it to 1400 K in 9 ps and then to 100 K, and relaxed it. r²SCAN at 500 eV (PAW, Γ point, dipole correction) then relaxed it for up to 12 steps, towards 0.12 eV/Å. Atoms tagged 0 stayed where the potentials put them, and those tagged 2 moved as one body. The undoped stacks' and crystalline oxides' values were calculated beforehand in the DFT code, with the same PAW files. A threshold shift is the vacuum step of a blank, which is the same stack with a layer of HfO₂, less this stack's.", "check_against_measurements": "This method missed its check: for six elements, differences between mean shifts were 0.32 V off, where 0.25 was allowed and predicting no change gives 0.44. That supports a large change's direction, and not its size. The other quantities are unchecked. Measured with Sr alone, in other stacks: the most negative of five caps of unknown dose (Kirsch et al., Applied Physics Letters, 2008), whose shifts were 0.25 to 0.6 V in size (Sivasubramani et al., VLSI Symposium 2007). No measured shift was compared for Th.", "limits": "There is no silicon channel, gate metal or fixed charge, and the layer was put at the interface by hand. The potentials have no explicit long-range electrostatics. PET-MAD's energies favour large dipoles more than r²SCAN's do, so it probably exaggerates differences between layers. The slab's free faces can set its gap. The melt's height is fixed by an assumed volume for each oxide, which the added thickness mostly repeats.", "note": "This is one small glass. Its step scatters from glass to glass by 0.6 to 1.2 V, depending on the layer, so only the mean of many is a prediction. A state's shares are as the DFT code divides it among the atoms, and another division would give other shares.", "zero_of_the_shifts": "The blank only adds HfO₂ to HfO₂, which should shift nothing, yet its vacuum step lies 0.26 ± 0.05 V from that of the stack with no layer, for an unknown cause. So the zero of these shifts is unsure by about that much, and those from the blank were mostly more negative than the measured ones.", "threshold_shift_of_all_cells_V": {"mean": -0.555, "standard_error": 0.072, "cells": 128, "mean_from_the_stack_with_no_layer": -0.291}, "r2SCAN": {"vacuum_step_hafnia_less_silica_eV": -2.17, "slab_gap_eV": 3.47, "highest_filled_state_shares": {"Si": 0.0, "O": 0.84, "Hf": 0.01, "Th": 0.15, "Sr": 0.01}, "lowest_empty_state_shares": {"Si": 0.0, "O": 0.38, "Hf": 0.62, "Th": 0.0, "Sr": 0.0}, "threshold_shift_V": 0.238, "largest_force_left_eV_per_angstrom": 0.626, "dopants": {"Sr": {"effective_coordination_number": 4.74, "oxygen_bond_angstrom": 2.58, "share_of_its_oxygens_on_Si": 0.2, "share_of_its_oxygens_on_Hf": 0.6}, "Th": {"effective_coordination_number": 5.28, "oxygen_bond_angstrom": 2.319, "share_of_its_oxygens_on_Si": 0.29, "share_of_its_oxygens_on_Hf": 0.5}}, "Si_O_Si_bridges": 45, "oxygens_on_one_Si": 6, "O_O_bonds": 0}, "structure_from_the_learned_potentials": {"cell_angstrom": [10.5, 10.5, 30.0], "elements": "Si O O O O Si Si O O O Si O Si O O Si Si O Si Si O O O O O O O Si O O Si O O O O O O O Si O Si Si O O Si O Si O O O O Si O O O O Si O O O Si O O Si O O Si O O Si Si Si O Hf Hf O O O O O O O O Hf O Hf O O O O O Hf O Hf O Hf O O O O O Hf Hf O O Hf Hf O O O O O Hf Hf O O O O Hf Hf O O O O Hf Hf O O O O Hf Hf O O Hf Hf O Hf Hf O O O Hf O O O Th Sr O Th Th O Th O O O O O Th O O O Sr Th O O", "tags": "0000010110110111001010101011001011000011011001010110110111100001101001002212221211111122212121211221211122121112221111221221121112222221122122111111111111111111111111", "positions_angstrom": [[2.89, 8.423, 5.95], [7.888, 6.806, 6.298], [8.286, 2.009, 7.277], [9.665, 8.575, 5.802], [4.387, 8.602, 5.375], [8.084, 1.986, 13.39], [6.776, 9.222, 8.832], [4.206, 3.361, 9.893], [10.455, 8.511, 18.996], [8.072, 8.752, 7.968], [10.206, 9.331, 12.203], [9.554, 4.181, 10.428], [1.938, 3.24, 7.017], [7.349, 0.007, 9.647], [8.699, 6.869, 13.766], [9.275, 5.707, 10.05], [1.843, 8.073, 8.491], [3.144, 2.26, 6.538], [8.091, 7.285, 12.339], [1.388, 6.0, 6.492], [6.237, 2.046, 10.699], [4.971, 0.527, 5.785], [0.867, 8.129, 12.286], [1.742, 9.541, 5.593], [8.153, 6.251, 11.076], [8.966, 5.626, 8.487], [8.8, 8.656, 11.794], [9.841, 3.542, 11.872], [0.643, 9.047, 7.95], [0.4, 2.81, 6.713], [0.495, 1.137, 10.268], [2.182, 4.626, 6.254], [6.494, 7.622, 12.504], [8.464, 3.418, 12.721], [7.006, 9.18, 5.54], [5.868, 2.868, 6.229], [1.496, 6.551, 8.024], [10.315, 5.756, 6.195], [1.381, 7.136, 11.108], [6.059, 8.284, 9.975], [8.16, 8.385, 6.374], [6.92, 0.636, 11.085], [8.113, 0.915, 12.133], [10.125, 0.452, 6.322], [8.85, 5.644, 6.863], [2.102, 1.402, 10.055], [0.329, 9.528, 6.412], [2.176, 8.063, 10.044], [4.987, 1.571, 8.289], [10.443, 2.111, 11.439], [0.094, 6.588, 10.332], [9.874, 1.693, 7.294], [0.221, 10.194, 10.938], [4.083, 8.35, 12.073], [2.157, 7.042, 5.515], [5.875, 10.144, 11.793], [5.55, 8.572, 11.522], [2.176, 3.606, 11.306], [10.293, 9.735, 13.758], [5.635, 9.435, 7.705], [4.702, 1.822, 6.696], [6.578, 3.609, 8.591], [3.113, 8.473, 7.567], [1.95, 4.598, 12.536], [0.329, 4.442, 12.797], [1.97, 3.516, 8.602], [2.65, 2.945, 9.954], [10.328, 1.296, 8.779], [8.047, 4.34, 6.399], [5.541, 2.646, 9.386], [7.188, 3.207, 7.121], [5.518, 9.542, 6.092], [3.458, 2.184, 22.797], [10.458, 0.714, 24.19], [1.818, 7.562, 19.018], [6.954, 2.184, 22.802], [5.203, 4.671, 24.567], [5.209, 7.112, 24.618], [3.799, 1.469, 19.692], [5.21, 9.921, 24.564], [8.85, 0.786, 20.766], [4.931, 8.29, 17.165], [8.685, 8.77, 20.931], [3.294, 10.281, 20.561], [1.58, 0.839, 20.658], [10.473, 4.703, 20.523], [10.455, 4.712, 22.61], [10.452, 7.435, 22.805], [10.463, 9.963, 22.606], [8.691, 3.539, 20.979], [1.71, 9.918, 24.561], [5.216, 7.981, 19.028], [3.455, 4.712, 22.612], [3.262, 4.87, 20.419], [10.456, 2.186, 22.804], [7.114, 4.904, 20.427], [6.739, 1.403, 19.574], [3.456, 7.433, 22.808], [8.704, 4.671, 24.566], [8.975, 6.013, 20.21], [6.96, 7.431, 22.799], [1.726, 2.133, 19.023], [8.564, 7.604, 19.029], [8.848, 6.843, 17.225], [1.71, 1.86, 24.614], [3.459, 0.714, 24.189], [3.717, 10.011, 16.799], [8.702, 7.116, 24.625], [7.548, 8.891, 15.333], [6.72, 1.817, 14.207], [7.317, 3.902, 18.78], [3.462, 9.958, 22.607], [6.956, 5.965, 24.194], [8.704, 3.301, 23.092], [5.189, 4.104, 20.666], [1.909, 9.459, 15.994], [6.628, 6.618, 19.476], [1.447, 6.047, 20.321], [6.955, 0.716, 24.193], [8.706, 8.551, 23.09], [2.472, 1.236, 17.387], [1.704, 4.668, 24.566], [8.71, 9.924, 24.558], [5.291, 0.84, 17.1], [8.705, 2.191, 19.212], [1.705, 8.549, 23.09], [3.241, 9.177, 18.828], [1.731, 8.811, 20.948], [10.429, 0.994, 18.836], [5.204, 1.864, 24.62], [5.205, 3.304, 23.092], [5.209, 8.549, 23.091], [1.7, 7.11, 24.62], [6.957, 9.961, 22.609], [10.451, 5.964, 24.196], [7.132, 10.225, 20.53], [1.704, 3.529, 20.973], [1.707, 3.302, 23.09], [3.453, 5.963, 24.197], [3.202, 7.005, 14.885], [8.704, 1.864, 24.619], [6.957, 4.709, 22.611], [10.47, 10.082, 20.403], [7.122, 9.089, 18.838], [2.107, 0.705, 13.925], [2.263, 6.062, 11.878], [2.736, 9.059, 13.788], [9.288, 4.269, 16.605], [9.195, 1.704, 14.541], [7.335, 0.507, 15.944], [0.761, 1.138, 15.5], [2.985, 3.843, 18.746], [5.181, 2.795, 18.22], [1.532, 6.541, 17.417], [5.202, 9.192, 20.795], [9.568, 10.162, 16.403], [8.266, 2.09, 17.263], [10.403, 3.547, 18.901], [9.62, 8.227, 15.513], [0.981, 3.44, 16.111], [3.781, 6.638, 19.543], [4.492, 9.697, 14.992], [5.65, 7.444, 14.958], [2.713, 5.058, 15.983], [4.713, 4.295, 16.679], [2.767, 4.334, 13.852]]}, "structure_after_r2SCAN": {"cell_angstrom": [10.5, 10.5, 30.0], "elements": "Si O O O O Si Si O O O Si O Si O O Si Si O Si Si O O O O O O O Si O O Si O O O O O O O Si O Si Si O O Si O Si O O O O Si O O O O Si O O O Si O O Si O O Si O O Si Si Si O Hf Hf O O O O O O O O Hf O Hf O O O O O Hf O Hf O Hf O O O O O Hf Hf O O Hf Hf O O O O O Hf Hf O O O O Hf Hf O O O O Hf Hf O O O O Hf Hf O O Hf Hf O Hf Hf O O O Hf O O O Th Sr O Th Th O Th O O O O O Th O O O Sr Th O O", "tags": "0000010110110111001010101011001011000011011001010110110111100001101001002212221211111122212121211221211122121112221111221221121112222221122122111111111111111111111111", "positions_angstrom": [[2.89, 8.423, 5.95], [7.888, 6.806, 6.298], [8.286, 2.009, 7.277], [9.665, 8.575, 5.802], [4.387, 8.602, 5.375], [7.974, 2.202, 13.19], [6.776, 9.222, 8.832], [4.204, 3.405, 9.863], [10.217, 9.126, 18.692], [8.072, 8.752, 7.968], [10.158, 9.365, 12.123], [9.952, 4.32, 10.348], [1.938, 3.24, 7.017], [7.336, 0.012, 9.646], [8.743, 6.795, 13.811], [9.347, 5.775, 10.022], [1.843, 8.073, 8.491], [3.144, 2.26, 6.538], [8.117, 7.203, 12.377], [1.388, 6.0, 6.492], [6.154, 2.011, 10.713], [4.971, 0.527, 5.785], [0.861, 8.208, 12.287], [1.742, 9.541, 5.593], [8.223, 6.141, 11.137], [8.966, 5.626, 8.487], [8.781, 8.602, 11.828], [9.864, 3.561, 11.748], [0.643, 9.047, 7.95], [0.4, 2.81, 6.713], [0.509, 1.139, 10.237], [2.182, 4.626, 6.254], [6.519, 7.537, 12.512], [8.346, 3.52, 12.314], [7.006, 9.18, 5.54], [5.868, 2.868, 6.229], [1.496, 6.551, 8.024], [10.315, 5.756, 6.195], [1.336, 7.21, 11.083], [6.129, 8.225, 9.96], [8.16, 8.385, 6.374], [6.887, 0.623, 11.082], [8.091, 0.945, 12.116], [10.125, 0.452, 6.322], [8.85, 5.644, 6.863], [2.116, 1.417, 10.074], [0.329, 9.528, 6.412], [2.207, 8.089, 10.044], [4.987, 1.571, 8.289], [10.424, 2.096, 11.402], [0.018, 6.859, 10.248], [9.874, 1.693, 7.294], [0.179, 10.173, 10.835], [4.113, 8.286, 11.985], [2.157, 7.042, 5.515], [5.919, 10.061, 11.8], [5.601, 8.488, 11.497], [2.233, 3.611, 11.356], [10.251, 9.947, 13.601], [5.635, 9.435, 7.705], [4.702, 1.822, 6.696], [6.578, 3.609, 8.591], [3.113, 8.473, 7.567], [1.889, 4.595, 12.561], [0.285, 4.304, 12.863], [1.97, 3.516, 8.602], [2.655, 2.971, 9.968], [10.328, 1.296, 8.779], [8.047, 4.34, 6.399], [5.528, 2.653, 9.382], [7.188, 3.207, 7.121], [5.518, 9.542, 6.092], [3.214, 2.929, 22.488], [10.213, 1.458, 23.881], [1.576, 8.19, 18.71], [6.709, 2.928, 22.492], [4.958, 5.416, 24.258], [4.964, 7.857, 24.309], [3.646, 2.099, 19.294], [4.965, 10.665, 24.254], [8.627, 1.425, 20.41], [4.81, 8.764, 16.963], [8.453, 9.435, 20.649], [3.048, 10.993, 20.202], [1.334, 1.516, 20.169], [10.216, 5.315, 20.19], [10.21, 5.456, 22.301], [10.208, 8.18, 22.496], [10.218, 10.707, 22.297], [8.44, 4.161, 20.684], [1.466, 10.662, 24.252], [4.973, 8.566, 18.842], [3.211, 5.457, 22.302], [3.016, 5.43, 20.065], [10.211, 2.931, 22.495], [6.865, 5.506, 20.126], [6.479, 2.055, 19.338], [3.211, 8.177, 22.498], [8.459, 5.416, 24.256], [8.714, 6.639, 20.031], [6.716, 8.175, 22.489], [1.416, 2.784, 18.323], [8.326, 8.193, 18.823], [8.612, 7.272, 17.115], [1.465, 2.604, 24.304], [3.214, 1.458, 23.879], [3.624, 10.452, 16.503], [8.457, 7.86, 24.316], [7.515, 9.116, 15.13], [6.605, 2.07, 13.992], [7.059, 4.519, 18.473], [3.217, 10.702, 22.297], [6.712, 6.71, 23.885], [8.46, 4.046, 22.783], [4.94, 4.698, 20.432], [1.86, 9.832, 15.675], [6.391, 7.254, 19.28], [1.184, 6.654, 19.927], [6.71, 1.46, 23.883], [8.461, 9.296, 22.78], [2.303, 1.594, 17.026], [1.459, 5.412, 24.257], [8.465, 10.669, 24.248], [5.131, 1.326, 16.773], [8.453, 2.822, 18.878], [1.461, 9.293, 22.78], [3.061, 9.761, 18.543], [1.484, 9.495, 20.629], [10.122, 1.6, 18.409], [4.959, 2.609, 24.311], [4.96, 4.048, 22.783], [4.964, 9.294, 22.782], [1.455, 7.854, 24.31], [6.712, 10.706, 22.3], [10.207, 6.708, 23.886], [6.896, 10.861, 20.216], [1.449, 4.213, 20.69], [1.462, 4.046, 22.781], [3.208, 6.708, 23.888], [3.165, 7.345, 14.742], [8.459, 2.608, 24.31], [6.712, 5.453, 22.301], [10.249, 10.763, 20.036], [6.916, 9.724, 18.531], [2.027, 0.965, 13.556], [2.068, 6.05, 11.854], [2.798, 9.355, 13.519], [9.047, 4.481, 15.953], [9.099, 2.146, 14.361], [7.186, 0.732, 15.734], [0.694, 1.384, 15.144], [2.761, 4.462, 18.338], [5.076, 3.297, 17.867], [1.248, 7.244, 17.038], [4.975, 9.844, 20.541], [9.459, 10.525, 16.128], [7.823, 2.569, 16.988], [10.063, 4.193, 18.56], [9.607, 8.483, 15.461], [0.836, 3.684, 16.249], [3.525, 7.214, 19.236], [4.49, 10.015, 14.749], [5.63, 7.591, 14.962], [2.615, 5.585, 15.883], [4.702, 5.019, 16.406], [2.646, 4.482, 13.932]]}, "run_times": ["melt and quench of 2 cells with the learned potential PET-MAD, 64 runs (166 atoms): 2,112 to 5,669 s each on 4 vCPUs (AMD EPYC, Intel Xeon).", "r²SCAN relaxation, 128 runs (166 atoms): 172 to 1,540 s each on 16 vCPUs (AMD EPYC, Intel Xeon).", "HSE06 single point, 4 runs (166 atoms): 456 to 964 s each on 16 vCPUs (AMD EPYC, Intel Xeon)."]}